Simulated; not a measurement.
{"formula": "CuTaO3", "space_group": "Pnma", "property": "phonon spectrum", "method": {"name": "harmonic phonons by finite displacements in r²SCAN", "program": "Our DFT code for the forces and phonopy 4.13 for the interpolation, with our own scripts for the force constants and sums", "known_error": "In our tests of r²SCAN, 11 of 136 crystals with a measured structure had an imaginary mode, and in 7 crystals whose lowest mode was at 20i to 73i cm⁻¹, VASP's lay within 9 cm⁻¹ of it."}, "notes": ["The force constants are from frozen waves at 8 distinct wavevectors, on a superlattice that is at least 10 Å across.", "The LO–TO splitting is from Born charges and ε∞ found by perturbation theory in our DFT code with r²SCAN.", "The zone's boundary is listed only where a wave doubles the cell.", "The dispersion's lines are in the reciprocal axes of the conventional cell, and run from Γ up to the wave that doubles the primitive cell. A point with * is interpolated, which is least sure for the lowest branches, and can make a real mode imaginary. At ζ = 0 the longitudinal modes have their shift for that direction.", "A negative frequency is an imaginary one.", "Wavevectors q are in the reciprocal axes of the conventional cell.", "The values leave out spin–orbit coupling.", "The remaining notes are on the crystal's structure and ground state.", "r²SCAN binds monovalent Cu in oxides too weakly against divalent Cu and the metal, by about 0.1 eV for each Cu atom in our test against measurement. So it makes Cu₂O unstable against CuO and Cu, though the real one is stable.", "r²SCAN puts Cu's and Ag's filled d levels too high, so such a compound's gap is typically 0.8 to 1.5 eV too narrow, and can close.", "With spin–orbit coupling a gap in r²SCAN is usually too narrow, so it needn't be nearer the real one than the gap without."], "caution": "Some of these results are doubtful; see the notes after them.", "structure": {"cell": {"a": 5.602, "b": 7.701, "c": 5.2}, "sites": [["Cu", "4c", 0.07, 0.25, 0.4795], ["Ta", "4a", 0, 0, 0], ["O", "4c", 0.0209, 0.25, 0.1073], ["O", "8d", 0.2028, 0.0545, 0.6965]], "relaxed_in": "r²SCAN", "starting_structure": "a calculated one from the Open Quantum Materials Database"}, "values": {"has_imaginary_modes": true, "most_imaginary_frequency_cm-1": -29, "most_imaginary_at": "Γ", "highest_frequency_cm-1": 855, "optical_frequencies_at_gamma_cm-1": [-29, 25, 37, 41, 57, 78, 80, 82, 85, 87, 87, 96, 113, 135, 141, 149, 149, 168, 190, 192, 197, 209, 210, 211, 213, 230, 232, 239, 252, 266, 282, 304, 307, 350, 366, 377, 381, 410, 422, 439, 446, 457, 459, 460, 474, 477, 489, 501, 518, 520, 523, 599, 600, 612, 736, 830, 855], "frequencies_at_zone_boundary_cm-1": {"q = (1/2, 0, 1/2)": [-19, -19, 27, 27, 40, 40, 68, 68, 79, 79, 87, 87, 92, 92, 100, 100, 153, 153, 186, 186, 195, 195, 221, 221, 222, 222, 234, 234, 240, 240, 264, 264, 303, 303, 308, 308, 371, 371, 401, 401, 413, 413, 426, 426, 457, 457, 461, 461, 490, 490, 498, 498, 505, 505, 605, 605, 774, 774, 808, 808], "q = (1/2, 0, 0)": [16, 16, 56, 56, 75, 75, 76, 76, 80, 80, 89, 89, 128, 128, 163, 163, 165, 165, 179, 179, 180, 180, 196, 196, 203, 203, 224, 224, 237, 237, 249, 249, 293, 293, 357, 357, 366, 366, 385, 385, 417, 417, 434, 434, 470, 470, 483, 483, 488, 488, 549, 549, 567, 567, 581, 581, 782, 782, 800, 800], "q = (0, 1/2, 0)": [21, 21, 33, 33, 70, 70, 73, 73, 79, 79, 85, 85, 108, 108, 115, 115, 160, 160, 169, 169, 178, 178, 188, 188, 207, 207, 207, 207, 235, 235, 243, 243, 259, 259, 347, 347, 385, 385, 387, 387, 408, 408, 426, 426, 470, 470, 481, 481, 512, 512, 515, 515, 549, 549, 605, 605, 701, 701, 841, 841], "q = (0, 0, 1/2)": [25, 25, 64, 64, 73, 73, 75, 75, 84, 84, 109, 109, 116, 116, 158, 158, 167, 167, 173, 173, 183, 183, 206, 206, 210, 210, 224, 224, 240, 240, 270, 270, 272, 272, 332, 332, 334, 334, 399, 399, 405, 405, 438, 438, 479, 479, 481, 481, 496, 496, 551, 551, 560, 560, 578, 578, 753, 753, 798, 798], "q = (1/2, 1/2, 1/2)": [29, 29, 29, 29, 71, 71, 71, 71, 83, 83, 83, 83, 110, 110, 110, 110, 181, 181, 181, 181, 208, 208, 208, 208, 222, 222, 222, 222, 267, 267, 267, 267, 299, 299, 299, 299, 387, 387, 387, 387, 419, 419, 419, 419, 465, 465, 465, 465, 502, 502, 502, 502, 562, 562, 562, 562, 789, 789, 789, 789], "q = (1/2, 1/2, 0)": [60, 60, 60, 60, 77, 77, 77, 77, 100, 100, 100, 100, 156, 156, 156, 156, 169, 169, 169, 169, 190, 190, 190, 190, 208, 208, 208, 208, 225, 225, 225, 225, 336, 336, 336, 336, 376, 376, 376, 376, 445, 445, 445, 445, 462, 462, 462, 462, 548, 548, 548, 548, 560, 560, 560, 560, 786, 786, 786, 786], "q = (0, 1/2, 1/2)": [64, 64, 72, 72, 77, 77, 83, 83, 90, 90, 105, 105, 142, 142, 163, 163, 167, 167, 171, 171, 185, 185, 199, 199, 216, 216, 220, 220, 228, 228, 234, 234, 312, 312, 319, 319, 352, 352, 398, 398, 408, 408, 443, 443, 477, 477, 486, 486, 541, 541, 548, 548, 556, 556, 558, 558, 771, 771, 777, 777]}, "dispersion_cm-1": {"(ζ, 0, 0)": {"ζ = 0": [-29, 0, 0, 0, 25, 37, 41, 57, 80, 81, 82, 85, 87, 96, 109, 113, 135, 141, 149, 168, 190, 192, 197, 209, 210, 211, 213, 225, 232, 239, 240, 266, 282, 304, 307, 350, 357, 366, 377, 381, 410, 422, 446, 456, 459, 460, 472, 474, 477, 489, 501, 520, 523, 599, 600, 612, 715, 736, 830, 855], "ζ = 1/4*": [-17, 22, 39, 55, 58, 60, 67, 79, 80, 82, 83, 90, 103, 106, 115, 134, 147, 155, 163, 182, 186, 189, 204, 205, 213, 219, 222, 226, 229, 235, 238, 274, 284, 304, 315, 354, 356, 368, 375, 385, 416, 426, 427, 450, 465, 469, 470, 486, 487, 497, 503, 534, 536, 588, 597, 600, 736, 752, 818, 843], "ζ = 1/2": [16, 16, 56, 56, 75, 75, 76, 76, 80, 80, 89, 89, 128, 128, 163, 163, 165, 165, 179, 179, 180, 180, 196, 196, 203, 203, 224, 224, 237, 237, 249, 249, 293, 293, 357, 357, 366, 366, 385, 385, 417, 417, 434, 434, 470, 470, 483, 483, 488, 488, 549, 549, 567, 567, 581, 581, 782, 782, 800, 800]}, "(0, ζ, 0)": {"ζ = 0": [-29, 0, 0, 0, 36, 41, 44, 57, 78, 80, 82, 85, 87, 87, 96, 113, 135, 149, 149, 168, 189, 190, 197, 209, 210, 211, 213, 230, 232, 232, 239, 252, 266, 304, 307, 350, 366, 377, 381, 397, 410, 422, 439, 446, 457, 459, 460, 477, 489, 501, 510, 518, 523, 599, 600, 612, 655, 736, 830, 855], "ζ = 1/4*": [16, 17, 23, 36, 49, 65, 67, 69, 78, 83, 86, 87, 89, 95, 99, 112, 138, 147, 156, 176, 181, 195, 199, 199, 199, 203, 214, 228, 230, 233, 243, 247, 258, 279, 330, 353, 376, 377, 381, 393, 411, 415, 436, 438, 456, 465, 477, 491, 495, 500, 512, 517, 520, 587, 602, 610, 670, 727, 833, 851], "ζ = 1/2": [21, 21, 33, 33, 70, 70, 73, 73, 79, 79, 85, 85, 108, 108, 115, 115, 160, 160, 169, 169, 178, 178, 188, 188, 207, 207, 207, 207, 235, 235, 243, 243, 259, 259, 347, 347, 385, 385, 387, 387, 408, 408, 426, 426, 470, 470, 481, 481, 512, 512, 515, 515, 549, 549, 605, 605, 701, 701, 841, 841]}, "(0, 0, ζ)": {"ζ = 0": [-29, 0, 0, 0, 25, 37, 41, 78, 80, 80, 85, 87, 87, 96, 113, 126, 135, 141, 149, 149, 168, 190, 192, 209, 210, 211, 213, 230, 232, 236, 252, 257, 266, 282, 304, 307, 350, 377, 381, 410, 422, 439, 446, 457, 459, 460, 474, 477, 479, 489, 501, 518, 520, 599, 600, 612, 665, 736, 830, 855], "ζ = 1/4*": [17, 18, 42, 53, 60, 64, 78, 81, 82, 84, 87, 105, 114, 115, 118, 127, 140, 141, 166, 180, 183, 194, 198, 214, 214, 215, 220, 223, 231, 235, 241, 254, 291, 291, 300, 301, 364, 364, 366, 404, 422, 427, 431, 450, 465, 473, 481, 483, 489, 500, 522, 522, 529, 587, 597, 597, 692, 751, 809, 841], "ζ = 1/2": [25, 25, 64, 64, 73, 73, 75, 75, 84, 84, 109, 109, 116, 116, 158, 158, 167, 167, 173, 173, 183, 183, 206, 206, 210, 210, 224, 224, 240, 240, 270, 270, 272, 272, 332, 332, 334, 334, 399, 399, 405, 405, 438, 438, 479, 479, 481, 481, 496, 496, 551, 551, 560, 560, 578, 578, 753, 753, 798, 798]}}, "density_of_states": {"bin_width_cm-1": 50, "percent_of_modes": [3, 17, 7, 10, 14, 5, 4, 6, 7, 9, 7, 5, 1, 0, 1, 3, 2, 0], "percent_imaginary": 0.1}, "mean_frequency_cm-1": null, "zero_point_energy_meV_per_atom": null, "vibrational_entropy_J_per_K_mol_atoms": null, "isochoric_heat_capacity_J_per_K_mol_atoms": null}, "ground_state": {"method": "r²SCAN", "program": "our DFT code", "energy_above_hull_meV_per_atom": 102, "magnetic_order": "none"}, "notes_on_the_results": {"notes": ["There are imaginary modes at 2 of the 8 wavevectors that were calculated. The lowest calculated mode is 29i cm⁻¹ at Γ. It has 88% of its kinetic energy on Ta. Ta moves furthest. So the crystal would distort at 0 K, unless zero-point motion prevents it. Heat can make such a structure stable, which harmonic phonons can't show.", "The optical frequencies at Γ are without the shift of the longitudinal modes, which takes none above the highest.", "The sums over the modes don't count as values, since they need every mode to be real. With every imaginary mode taken as a real one of the same size, the sums over the zone give a mean frequency of 307 cm⁻¹, a zero-point energy of 57.1 meV per atom, and at 298 K an entropy of 24.9 and a heat capacity of 20.1 J/(K·mol of atoms). The lowest gap in the spectrum runs from 612 to 655 cm⁻¹.", "The remaining notes are on the crystal's structure and ground state.", "Another structure of this formula, one from the Materials Project in space group C2/m, lies 60 meV per atom below the crystal."]}, "run_times": {"this_property": ["Our DFT code, r²SCAN single point, 81 runs: from 14 s (20 atoms, 256 k-points) to 91 s (40 atoms, 128 k-points) on 16 vCPUs (AMD EPYC), summing to 82 min.", "Our DFT code, r²SCAN DFPT permittivity and Born charges with their ground state (20 atoms, 96 k-points, further k-points of its own for the field's response): 45 s on 16 vCPUs (AMD EPYC).", "phonopy, phonon spectrum and thermal properties from given force constants (20 atoms): 5 s on 4 vCPUs (AMD EPYC).", "phonopy, phonon density of states from given force constants (20 atoms): 3 s on 4 vCPUs (AMD EPYC).", "phonopy, phonon dispersion from given force constants (20 atoms): 2 s on 4 vCPUs (AMD EPYC).", "Together these used 22 vCPU-hours."]}}